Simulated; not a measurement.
{"material": "amorphous GaYO₃ on Si", "family": "amorphous insulators on silicon, germanium and other cubic channels", "design": {"channel": "Si", "host": "Ga", "guest": "Y", "share": 0.5, "nitrogen": 0}, "what": "one cell of amorphous GaYO₃", "formula": "Ga22Y22O66", "method": "Quenched from the melt with the learned potential PET-MAD, which also gave the vibrations, and relaxed with its cell in r²SCAN (our DFT code). The gap with vibrations is from one snapshot, so its difference from the gap at rest is noisy. A gap is at Γ. It passes over one filled level for every 20 anions, and up to as many empty ones that are spread over fewer than ten atoms. The optical permittivity is from r²SCAN in VASP.", "check_against_measurements": {"summary": "This method failed its check, against internal photoemission from one group on 12 channels and photoemission from seven groups on silicon. Between channels, a change in the insulator's conduction edge over the channel's valence edge was 0.68 eV off (root mean square), where 0.5 was allowed and predicting no change gives 0.70. A change of insulator was 0.69 eV off for electrons, against 0.64, and 0.87 for holes, against 0.92. Without silica, both were about twice as far off as predicting no change. Against internal photoemission, the conduction edges of insulators other than silica lay 0.5 eV too low on silicon, on average, and 0.5 eV too high on germanium. Barriers for holes were 0.7 eV too high on average, and Al₂O₃'s and HfO₂'s on silicon 0.9 to 2.3 eV too high. Nine of the alloy channels weren't compared, SiGe among them. The channel's gap, which the barrier for electrons subtracts, is unchecked, as are the density, the permittivity and the bonds.", "properties": {}}, "caveats": ["By our own rule, a cell is partly crystallised if its cations' strongest Bragg peak is over half a perfect crystal's. Glassy ones have 0.15 to 0.4 of it, and some lie between.", "The hybrid's gaps of these glasses can miss those of real films by about 2 eV either way. Silica's is 9.9 eV against a measured 8.9 (Afanas'ev and Stesmans, 2000)."], "quench_ps": 14.7, "partly_crystallised": false, "density_g_cm3": 4.985, "optical_permittivity_zz": 3.536, "gap_ev": {"r2scan": 3.727, "hse06": 4.775, "dielectric_dependent_pbe0": 5.82, "dielectric_dependent_pbe0_with_vibrations": 5.521}, "cations": {"Ga": {"anions_around": 4.409, "median_bond_angstrom": 1.879}, "Y": {"anions_around": 6.591, "median_bond_angstrom": 2.309}}, "largest_force_left_ev_angstrom": 0.043, "structure_from_learned_potential": {"lattice_angstrom": [[11.501, 0.0, 0.0], [0.0, 11.501, 0.0], [0.0, 0.0, 11.501]], "sites_fractional": [["O", 0.9403, 0.253, 0.6487], ["Y", 0.2295, 0.1261, 0.4586], ["O", 0.9229, 0.7034, 0.4326], ["O", 0.0394, 0.9174, 0.8433], ["O", 0.3556, 0.3866, 0.1031], ["Y", 0.2988, 0.0203, 0.1589], ["Y", 0.2099, 0.2746, 0.7103], ["Y", 0.7779, 0.995, 0.1721], ["Ga", 0.6057, 0.5627, 0.5634], ["O", 0.0965, 0.6944, 0.1427], ["Ga", 0.5225, 0.8881, 0.3395], ["O", 0.4543, 0.6037, 0.5523], ["O", 0.6306, 0.5101, 0.7252], ["O", 0.5299, 0.2441, 0.9404], ["O", 0.8233, 0.4788, 0.5729], ["O", 0.5834, 0.91, 0.4857], ["Ga", 0.0048, 0.7817, 0.7531], ["O", 0.8356, 0.8071, 0.7785], ["Y", 0.2089, 0.7119, 0.9809], ["O", 0.7088, 0.122, 0.0461], ["Ga", 0.0713, 0.7318, 0.5156], ["Ga", 0.8822, 0.9223, 0.8948], ["Ga", 0.4417, 0.5148, 0.0715], ["O", 0.9243, 0.9037, 0.2743], ["O", 0.077, 0.2713, 0.8628], ["O", 0.5701, 0.1471, 0.4934], ["O", 0.8743, 0.645, 0.1998], ["Ga", 0.4689, 0.2784, 0.549], ["O", 0.0038, 0.646, 0.6626], ["O", 0.6797, 0.6, 0.4121], ["Y", 0.2436, 0.6548, 0.2941], ["Ga", 0.5952, 0.6116, 0.8558], ["O", 0.4131, 0.7788, 0.2931], ["O", 0.5777, 0.2263, 0.7023], ["O", 0.3369, 0.6333, 0.1112], ["Y", 0.7102, 0.7059, 0.104], ["O", 0.8497, 0.0532, 0.8093], ["Ga", 0.6794, 0.8262, 0.7263], ["O", 0.587, 0.3943, 0.5064], ["O", 0.1728, 0.4659, 0.6912], ["Ga", 0.3782, 0.1577, 0.9341], ["O", 0.1671, 0.0294, 0.2923], ["O", 0.0335, 0.4113, 0.1285], ["O", 0.3804, 0.3801, 0.6389], ["Y", 0.3654, 0.732, 0.6471], ["Ga", 0.0889, 0.3876, 0.2765], ["Ga", 0.9379, 0.3131, 0.8075], ["Ga", 0.9901, 0.753, 0.2653], ["O", 0.3572, 0.1612, 0.5971], ["O", 0.7374, 0.6236, 0.9267], ["O", 0.5266, 0.2658, 0.2155], ["Y", 0.8267, 0.5882, 0.7303], ["O", 0.0235, 0.1048, 0.4603], ["Ga", 0.347, 0.3428, 0.2606], ["Y", 0.58, 0.4632, 0.3163], ["O", 0.7808, 0.2988, 0.8074], ["O", 0.4339, 0.021, 0.3035], ["O", 0.3196, 0.2947, 0.8639], ["Y", 0.4599, 0.8907, 0.9082], ["O", 0.2974, 0.7898, 0.8246], ["O", 0.7034, 0.7116, 0.6143], ["O", 0.0387, 0.6852, 0.8822], ["O", 0.5507, 0.7872, 0.0397], ["Y", 0.2667, 0.482, 0.5191], ["Ga", 0.8289, 0.2522, 0.3128], ["O", 0.8179, 0.8711, 0.029], ["O", 0.2002, 0.2784, 0.2484], ["O", 0.3202, 0.8597, 0.0595], ["O", 0.5724, 0.5648, 0.1521], ["O", 0.2494, 0.1453, 0.0316], ["Y", 0.7363, 0.3168, 0.6136], ["O", 0.5426, 0.7483, 0.7867], ["Ga", 0.0888, 0.5407, 0.7982], ["Y", 0.1822, 0.3281, 0.0175], ["O", 0.0627, 0.8631, 0.6197], ["O", 0.4669, 0.0556, 0.0461], ["Y", 0.9798, 0.5646, 0.0409], ["O", 0.1265, 0.5177, 0.3599], ["O", 0.4734, 0.5293, 0.9152], ["O", 0.8072, 0.9632, 0.5328], ["Y", 0.4866, 0.0321, 0.6326], ["Y", 0.956, 0.0385, 0.6421], ["O", 0.7536, 0.3885, 0.2875], ["O", 0.3919, 0.2491, 0.3924], ["Ga", 0.431, 0.7622, 0.137], ["O", 0.6738, 0.0911, 0.3035], ["Y", 0.6872, 0.1425, 0.8529], ["O", 0.1646, 0.3017, 0.5106], ["O", 0.9061, 0.1358, 0.2344], ["O", 0.2223, 0.6672, 0.5346], ["O", 0.3739, 0.0415, 0.8196], ["O", 0.9432, 0.4752, 0.8411], ["Ga", 0.7124, 0.0683, 0.4606], ["Ga", 0.5672, 0.1814, 0.0846], ["Y", 0.4834, 0.3718, 0.7995], ["Ga", 0.0077, 0.263, 0.5047], ["O", 0.3739, 0.4846, 0.3355], ["Ga", 0.5203, 0.1533, 0.3351], ["O", 0.9626, 0.3436, 0.3722], ["Y", 0.8631, 0.5232, 0.391], ["O", 0.6114, 0.9649, 0.7736], ["O", 0.1628, 0.5204, 0.9493], ["O", 0.6661, 0.8424, 0.2635], ["Y", 0.214, 0.9576, 0.7468], ["Ga", 0.0109, 0.0368, 0.3124], ["O", 0.139, 0.0998, 0.6563], ["O", 0.8017, 0.2065, 0.4681], ["Y", 0.751, 0.7951, 0.4432], ["O", 0.3426, 0.9115, 0.6087], ["O", 0.1187, 0.7784, 0.3626]]}, "structure_after_r2scan": {"lattice_angstrom": [[11.486, -0.122, 0.088], [-0.122, 11.72, -0.088], [0.088, -0.088, 11.251]], "sites_fractional": [["O", 0.9409, 0.2494, 0.6429], ["Y", 0.2285, 0.081, 0.4791], ["O", 0.912, 0.7187, 0.4238], ["O", 0.0458, 0.9019, 0.8628], ["O", 0.3777, 0.3822, 0.1178], ["Y", 0.2955, 0.0132, 0.1632], ["Y", 0.2191, 0.2734, 0.7072], ["Y", 0.7698, 0.9804, 0.1724], ["Ga", 0.6059, 0.5583, 0.5646], ["O", 0.0964, 0.702, 0.1346], ["Ga", 0.518, 0.9037, 0.3455], ["O", 0.4537, 0.6029, 0.5653], ["O", 0.6342, 0.5084, 0.7264], ["O", 0.5382, 0.2321, 0.9439], ["O", 0.8312, 0.478, 0.5758], ["O", 0.5382, 0.8761, 0.5071], ["Ga", 0.0079, 0.7792, 0.7521], ["O", 0.8406, 0.8106, 0.7769], ["Y", 0.2138, 0.7101, 0.9736], ["O", 0.7148, 0.0969, 0.0353], ["Ga", 0.0675, 0.7408, 0.5128], ["Ga", 0.8852, 0.9184, 0.9009], ["Ga", 0.4438, 0.5193, 0.0798], ["O", 0.9248, 0.9081, 0.2619], ["O", 0.0828, 0.2773, 0.8621], ["O", 0.5669, 0.1443, 0.4912], ["O", 0.873, 0.6485, 0.1928], ["Ga", 0.476, 0.2845, 0.5509], ["O", 0.9976, 0.6571, 0.6431], ["O", 0.6797, 0.5912, 0.4134], ["Y", 0.2308, 0.6612, 0.2973], ["Ga", 0.5954, 0.6145, 0.8535], ["O", 0.3968, 0.8066, 0.2899], ["O", 0.5817, 0.2267, 0.7009], ["O", 0.3379, 0.6354, 0.1143], ["Y", 0.7051, 0.6979, 0.1082], ["O", 0.8597, 0.0477, 0.8148], ["Ga", 0.6845, 0.828, 0.7242], ["O", 0.5958, 0.3952, 0.5095], ["O", 0.1653, 0.4583, 0.6863], ["Ga", 0.3829, 0.1552, 0.9414], ["O", 0.1595, 0.0419, 0.2899], ["O", 0.0198, 0.4072, 0.1161], ["O", 0.3897, 0.383, 0.6499], ["Y", 0.3817, 0.7656, 0.6087], ["Ga", 0.0745, 0.4028, 0.2681], ["Ga", 0.9432, 0.312, 0.8053], ["Ga", 0.9847, 0.7589, 0.2615], ["O", 0.3612, 0.1707, 0.588], ["O", 0.7388, 0.6215, 0.9248], ["O", 0.5916, 0.2448, 0.2221], ["Y", 0.8317, 0.5895, 0.7315], ["O", 0.0156, 0.0993, 0.4624], ["Ga", 0.3281, 0.3625, 0.275], ["Y", 0.5961, 0.4358, 0.3093], ["O", 0.7861, 0.2927, 0.8091], ["O", 0.405, 0.0372, 0.3294], ["O", 0.3272, 0.2895, 0.8699], ["Y", 0.465, 0.8879, 0.9046], ["O", 0.3082, 0.7968, 0.8037], ["O", 0.7066, 0.7069, 0.6176], ["O", 0.0484, 0.6735, 0.8699], ["O", 0.5485, 0.7805, 0.0367], ["Y", 0.2866, 0.4974, 0.5388], ["Ga", 0.8382, 0.2627, 0.3057], ["O", 0.8129, 0.8609, 0.0306], ["O", 0.1882, 0.3022, 0.2342], ["O", 0.3193, 0.858, 0.0497], ["O", 0.5753, 0.5571, 0.1633], ["O", 0.2516, 0.1429, 0.0387], ["Y", 0.7451, 0.3194, 0.6137], ["O", 0.5508, 0.7508, 0.7892], ["Ga", 0.0968, 0.5265, 0.8085], ["Y", 0.1873, 0.3257, 0.0216], ["O", 0.0617, 0.8718, 0.6225], ["O", 0.4676, 0.0505, 0.0593], ["Y", 0.9767, 0.5654, 0.0426], ["O", 0.0767, 0.5431, 0.341], ["O", 0.4774, 0.5282, 0.92], ["O", 0.7845, 0.9636, 0.537], ["Y", 0.4813, 0.0405, 0.6352], ["Y", 0.9517, 0.0343, 0.6392], ["O", 0.7756, 0.4004, 0.2787], ["O", 0.4294, 0.2918, 0.3768], ["Ga", 0.4269, 0.7682, 0.1372], ["O", 0.6367, 0.0319, 0.3137], ["Y", 0.6948, 0.1354, 0.8464], ["O", 0.1816, 0.2882, 0.5063], ["O", 0.8886, 0.1308, 0.2351], ["O", 0.2288, 0.6798, 0.5217], ["O", 0.3793, 0.0414, 0.821], ["O", 0.9447, 0.4719, 0.84], ["Ga", 0.7102, 0.0727, 0.4566], ["Ga", 0.5814, 0.1653, 0.084], ["Y", 0.495, 0.3679, 0.8106], ["Ga", 0.0267, 0.2583, 0.5028], ["O", 0.3292, 0.5038, 0.3456], ["Ga", 0.5136, 0.1555, 0.3341], ["O", 0.9682, 0.3387, 0.3777], ["Y", 0.8754, 0.5316, 0.3948], ["O", 0.6132, 0.965, 0.7675], ["O", 0.1722, 0.5176, 0.9554], ["O", 0.6558, 0.8225, 0.266], ["Y", 0.2095, 0.959, 0.7607], ["Ga", 0.0034, 0.0418, 0.3064], ["O", 0.1369, 0.0986, 0.6662], ["O", 0.7871, 0.2097, 0.4532], ["Y", 0.7343, 0.7836, 0.442], ["O", 0.3152, 0.9427, 0.5923], ["O", 0.1133, 0.7924, 0.3613]]}, "run_times": ["r²SCAN and HSE06 on the channel's crystal in our DFT code (8 atoms): 26 s on 16 vCPUs (Intel Xeon).", "melt, quench and vibrations of the glass with PET-MAD, 6 runs (110 atoms): 2,255 to 2,352 s each on 4 vCPUs (AMD EPYC).", "r²SCAN relaxation of the glass in our DFT code, 6 runs (110 atoms): 158 to 882 s each on 16 vCPUs (AMD EPYC, Intel Xeon).", "levels of the glass in our DFT code, once with HSE06 and twice with dielectric-dependent PBE0, 6 runs (110 atoms): 280 to 1,529 s each on 16 vCPUs (AMD EPYC, Intel Xeon).", "melt and quench of the insulator on the channel with PET-MAD, 10 runs (224 atoms): 629 to 1,837 s each on 16 vCPUs (AMD EPYC, Intel Xeon).", "r²SCAN relaxation of the stack in our DFT code, 10 runs (224 atoms): 100 to 300 s each on 16 vCPUs (AMD EPYC, Intel Xeon)."]}